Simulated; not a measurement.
{"material": "amorphous Si₅₅Mg₄₀Y₅ oxide", "family": "silicate glasses and oxynitrides", "design": {"base": "Si", "second": "Mg", "second_percent": 40, "third": "Y", "third_percent": 5, "fourth": null, "fourth_percent": 0, "nitrogen": 0}, "nominal_atomic_percent": {"Mg": 15.53, "O": 61.17, "Si": 21.36, "Y": 1.94}, "method": "One cell of this glass, which learned potentials quenched from the melt and DFT then relaxed. One cell's values scatter about the glass's. Springs kept the hot anions from pairing. So fast a quench leaves more disorder than a real glass has, and the composition may really crystallise or unmix. VASP then calculated the cells in r²SCAN+rVV10 at one k-point, without spin. A cell counts as relaxed if no force is over 0.15 eV/Å. A learned potential proposes how the ions follow a strain or a field, and directions in which it slides are pinned. That can leave one cell's modulus a fifth too high. The moduli are Voigt's averages, an upper bound. Neighbours are counted within 1.32 times the cation's usual distance to its three nearest anions, and their means are over the cations. The mean bond length averages each kind of bond's median. The formation energy is from the elements' crystals and molecules, whose runs had their own cutoff and k-meshes, with no correction. The electrons' responses are plain r²SCAN's. The spectrum is of independent electrons on a finer mesh, with the empty bands raised by HSE06's shift. Tauc's line is fitted where α is 30,000 to 200,000 per cm, and no gap is given where it ends well below the cells' lowest transitions. The index is at 633 nm, from ε∞ in a finite field, with that spectrum's dispersion.", "check_against_measurements": {"summary": "Against measurements on dense films and bulk glasses of oxides and oxynitrides, this method's mean error, and its root-mean-square error in a change, were: density 1% low and 5% (45 cases); Young's modulus 18% low and 21% (29 cases); index 1% high and 3% (34 cases); dielectric constant κ 3% low and 37% (76 cases); Tauc gap 13% low and 23% (31 cases, and 1 with no value). Over amorphous materials of all sorts, they were 1% high and 2% for 50 bond lengths, and 1% high and 13% for 53 coordination numbers. No formation energy or thermal conductivity was compared.", "properties": {"density": {"bar": "met", "least_change_taken_as_resolved": "12%"}, "Young's modulus": {"bar": "missed, with an error in a change of 21% (23% among films), against a bar of 11% and 64% for predicting no change", "least_change_taken_as_resolved": "26%"}, "refractive index": {"bar": "missed, with an error in a change of 4.1% among films, against a bar of 3.5% and 19% for predicting no change", "least_change_taken_as_resolved": "7%"}, "dielectric constant κ": {"bar": "missed, with an error in a change of 37% (45% among films), against a bar of 15% and 90% for predicting no change", "least_change_taken_as_resolved": "45%"}, "Tauc gap": {"bar": "missed, with an error in a change of 23%, against a bar of 9% and 39% for predicting no change", "least_change_taken_as_resolved": "26%"}, "mean bond length": {"bar": "missed, with an error in a change of 2.7% among films, against a bar of 2% and 22% for predicting no change", "least_change_taken_as_resolved": "4%"}, "mean coordination number": {"bar": "missed, with an error in a change of 13% (15% among films), against a bar of 10% and 69% for predicting no change", "least_change_taken_as_resolved": "17%"}}}, "atoms_in_the_cell": {"Mg": 16, "O": 61, "Si": 21, "Y": 2}, "density_g_per_cm3": 2.953, "youngs_modulus_gpa": 101.75, "mean_coordination": 4.564, "mean_bond_length_angstrom": 1.869, "formation_energy_ev_per_atom": -3.048, "static_dielectric_constant": 7.22, "refractive_index": 1.615, "tauc_gap_ev": 6.197, "bulk_modulus_gpa": 60.255, "shear_modulus_gpa": 41.75, "electronic_dielectric_constant": 2.571, "hse06_gap_between_levels_at_gamma_ev": 5.931, "failures": [], "structure_from_the_learned_potential": {"cubic_cell_side_angstrom": 10.637, "positions_angstrom": {"Mg": [[1.169, 1.859, 2.959], [0.339, 4.827, 7.59], [2.828, 4.369, 5.443], [3.224, 7.118, 3.712], [5.751, 9.787, 4.941], [9.596, 10.493, 8.665], [2.204, 7.39, 8.475], [1.412, 2.551, 10.578], [2.61, 10.094, 5.186], [8.968, 8.365, 1.227], [0.548, 7.006, 2.616], [4.413, 9.211, 8.761], [2.855, 5.662, 0.389], [4.494, 1.715, 9.429], [6.91, 8.213, 7.531], [0.868, 2.235, 6.091]], "O": [[0.759, 7.277, 9.957], [1.266, 10.608, 3.732], [4.028, 8.584, 4.838], [5.949, 8.089, 9.223], [0.044, 1.798, 1.267], [5.256, 6.487, 0.74], [7.59, 2.502, 3.46], [10.162, 9.624, 5.356], [3.459, 8.293, 7.313], [3.32, 6.179, 5.563], [0.881, 6.754, 7.192], [0.811, 5.069, 3.022], [0.27, 5.083, 5.504], [9.09, 2.002, 9.82], [5.012, 1.894, 0.676], [3.109, 3.074, 9.512], [8.856, 4.788, 3.761], [10.014, 3.052, 7.426], [1.516, 9.407, 0.755], [4.51, 3.209, 5.583], [6.091, 0.314, 9.437], [9.296, 0.482, 3.57], [1.702, 0.506, 6.69], [4.112, 9.47, 1.584], [5.653, 7.124, 6.382], [6.627, 10.627, 3.262], [9.829, 6.573, 1.14], [0.812, 1.212, 9.097], [7.504, 8.575, 5.256], [9.504, 7.172, 5.547], [4.702, 4.367, 7.812], [2.081, 3.872, 7.206], [4.666, 2.441, 3.144], [7.45, 6.135, 10.13], [8.738, 3.532, 1.325], [6.837, 4.13, 6.085], [7.761, 3.882, 8.645], [2.519, 7.229, 1.805], [2.416, 2.536, 4.574], [5.674, 2.051, 7.62], [2.872, 5.653, 9.054], [8.101, 1.212, 7.755], [7.872, 6.337, 7.515], [9.744, 5.414, 9.199], [6.718, 4.77, 2.292], [1.031, 4.74, 0.15], [9.721, 9.385, 10.325], [8.786, 9.085, 7.493], [4.168, 4.408, 1.486], [7.064, 8.422, 0.916], [4.253, 0.56, 4.974], [4.958, 6.222, 3.404], [1.279, 7.449, 4.464], [1.117, 9.401, 8.655], [3.309, 8.142, 10.061], [3.363, 0.241, 8.81], [10.082, 8.734, 2.777], [10.578, 2.8, 4.319], [8.059, 0.989, 1.373], [2.523, 2.345, 1.579], [6.09, 10.071, 6.998]], "Si": [[4.058, 2.728, 1.671], [2.955, 8.596, 0.922], [5.303, 5.501, 2.05], [5.581, 3.486, 6.78], [7.878, 0.962, 3.049], [3.973, 2.055, 4.549], [8.967, 8.714, 5.932], [9.205, 2.061, 0.791], [10.481, 4.367, 4.053], [1.837, 0.275, 8.293], [10.43, 9.954, 3.771], [10.607, 5.911, 10.542], [6.403, 7.322, 10.545], [8.774, 2.642, 8.344], [6.524, 0.666, 7.913], [4.119, 7.482, 6.092], [3.174, 4.237, 8.401], [8.116, 5.476, 8.825], [0.47, 6.757, 5.66], [7.972, 3.881, 2.702], [0.606, 8.917, 10.153]], "Y": [[7.278, 6.103, 5.364], [5.924, 10.461, 1.075]]}}, "structure_relaxed_by_dft": {"cubic_cell_side_angstrom": 10.623, "positions_angstrom": {"Mg": [[1.174, 1.852, 2.948], [0.35, 4.818, 7.591], [2.788, 4.369, 5.419], [3.212, 7.118, 3.7], [5.749, 9.775, 4.933], [9.58, 10.479, 8.657], [2.205, 7.389, 8.471], [1.419, 2.549, 10.564], [2.614, 10.087, 5.183], [8.95, 8.362, 1.232], [0.542, 7.004, 2.616], [4.413, 9.208, 8.736], [2.849, 5.65, 0.392], [4.5, 1.713, 9.423], [6.895, 8.186, 7.522], [0.859, 2.225, 6.078]], "O": [[0.758, 7.263, 9.952], [1.27, 10.594, 3.731], [4.023, 8.575, 4.825], [5.937, 8.076, 9.212], [0.048, 1.788, 1.257], [5.232, 6.484, 0.746], [7.587, 2.513, 3.448], [10.149, 9.615, 5.362], [3.451, 8.291, 7.298], [3.291, 6.176, 5.558], [0.883, 6.742, 7.196], [0.841, 5.074, 3.022], [0.288, 5.074, 5.496], [9.068, 1.984, 9.794], [5.026, 1.891, 0.678], [3.113, 3.068, 9.508], [8.862, 4.799, 3.741], [10.002, 3.053, 7.407], [1.51, 9.404, 0.758], [4.494, 3.227, 5.583], [6.088, 0.312, 9.423], [9.288, 0.489, 3.579], [1.698, 0.503, 6.678], [4.104, 9.47, 1.599], [5.643, 7.105, 6.366], [6.619, 10.621, 3.264], [9.81, 6.563, 1.145], [0.805, 1.21, 9.085], [7.494, 8.56, 5.245], [9.496, 7.158, 5.544], [4.718, 4.37, 7.821], [2.089, 3.867, 7.199], [4.671, 2.446, 3.15], [7.43, 6.116, 10.126], [8.732, 3.531, 1.306], [6.845, 4.116, 6.072], [7.737, 3.867, 8.637], [2.513, 7.221, 1.795], [2.408, 2.528, 4.566], [5.666, 2.044, 7.596], [2.865, 5.651, 9.048], [8.087, 1.207, 7.724], [7.859, 6.326, 7.507], [9.727, 5.399, 9.189], [6.718, 4.786, 2.287], [1.028, 4.72, 0.145], [9.699, 9.372, 10.314], [8.762, 9.071, 7.495], [4.162, 4.397, 1.484], [7.048, 8.405, 0.926], [4.256, 0.566, 4.99], [4.935, 6.204, 3.414], [1.277, 7.457, 4.456], [1.122, 9.385, 8.646], [3.311, 8.153, 10.042], [3.363, 0.248, 8.802], [10.06, 8.719, 2.784], [10.563, 2.798, 4.303], [8.054, 0.985, 1.372], [2.529, 2.329, 1.578], [6.068, 10.042, 6.989]], "Si": [[4.064, 2.721, 1.672], [2.952, 8.595, 0.921], [5.29, 5.494, 2.053], [5.578, 3.488, 6.773], [7.873, 0.968, 3.049], [3.973, 2.06, 4.554], [8.955, 8.698, 5.933], [9.195, 2.052, 0.779], [10.481, 4.366, 4.041], [1.835, 0.273, 8.282], [10.418, 9.942, 3.775], [10.588, 5.896, 10.533], [6.386, 7.308, 10.537], [8.757, 2.634, 8.321], [6.513, 0.657, 7.893], [4.109, 7.471, 6.08], [3.181, 4.233, 8.395], [8.1, 5.463, 8.817], [0.479, 6.752, 5.658], [7.971, 3.89, 2.685], [0.6, 8.905, 10.143]], "Y": [[7.273, 6.089, 5.348], [5.922, 10.442, 1.077]]}}, "run_times": ["melt and quench on the learned potential PET-MAD-S 1.6 (with VASP's single points, to correct its pressure), 6 runs (98 to 103 atoms): 3,385 to 6,738 s each on 4 vCPUs (AMD EPYC, Intel Xeon).", "r²SCAN+rVV10 relaxation in VASP, 6 runs (98 to 103 atoms): 188 to 518 s each on 16 vCPUs (AMD EPYC, Intel Xeon).", "r²SCAN response to a field in VASP, 4 runs (98 to 100 atoms): 1,047 to 1,472 s each on 16 vCPUs (AMD EPYC).", "r²SCAN+rVV10 force constants in VASP, 4 runs (98 to 100 atoms): 574 to 809 s each on 16 vCPUs (AMD EPYC).", "r²SCAN+rVV10 elastic constants in VASP, 6 runs (98 to 103 atoms): 728 to 1,226 s each on 16 vCPUs (AMD EPYC).", "HSE06 levels in VASP, 4 runs (98 to 100 atoms): 98 to 174 s each on 16 vCPUs (AMD EPYC, Intel Xeon).", "r²SCAN optical spectrum in VASP, 4 runs (98 to 100 atoms): 308 to 767 s each on 16 vCPUs (AMD EPYC, Intel Xeon)."]}